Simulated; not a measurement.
{"material": "amorphous Si₉₄Al₆ oxide", "family": "silicate glasses and oxynitrides", "design": {"base": "Si", "second": "Al", "second_percent": 6, "third": null, "third_percent": 0, "fourth": null, "fourth_percent": 0, "nitrogen": 0}, "nominal_atomic_percent": {"Al": 2.02, "O": 66.33, "Si": 31.65}, "method": "One cell of this glass, which learned potentials quenched from the melt and DFT then relaxed. One cell's values scatter about the glass's. Springs kept the hot anions from pairing. So fast a quench leaves more disorder than a real glass has, and the composition may really crystallise or unmix. VASP then calculated the cells in r²SCAN+rVV10 at one k-point, without spin. A cell counts as relaxed if no force is over 0.15 eV/Å. A learned potential proposes how the ions follow a strain or a field, and directions in which it slides are pinned. That can leave one cell's modulus a fifth too high. The moduli are Voigt's averages, an upper bound. Neighbours are counted within 1.32 times the cation's usual distance to its three nearest anions, and their means are over the cations. The mean bond length averages each kind of bond's median. The formation energy is from the elements' crystals and molecules, whose runs had their own cutoff and k-meshes, with no correction. The electrons' responses are plain r²SCAN's. The spectrum is of independent electrons on a finer mesh, with the empty bands raised by HSE06's shift. Tauc's line is fitted where α is 30,000 to 200,000 per cm, and no gap is given where it ends well below the cells' lowest transitions. The index is at 633 nm, from ε∞ in a finite field, with that spectrum's dispersion.", "check_against_measurements": {"summary": "Against measurements on dense films and bulk glasses of oxides and oxynitrides, this method's mean error, and its root-mean-square error in a change, were: density 1% low and 5% (45 cases); Young's modulus 18% low and 21% (29 cases); index 1% high and 3% (34 cases); dielectric constant κ 3% low and 37% (76 cases); Tauc gap 13% low and 23% (31 cases, and 1 with no value). Over amorphous materials of all sorts, they were 1% high and 2% for 50 bond lengths, and 1% high and 13% for 53 coordination numbers. No formation energy or thermal conductivity was compared.", "properties": {"density": {"bar": "met", "least_change_taken_as_resolved": "12%"}, "Young's modulus": {"bar": "missed, with an error in a change of 21% (23% among films), against a bar of 11% and 64% for predicting no change", "least_change_taken_as_resolved": "26%"}, "refractive index": {"bar": "missed, with an error in a change of 4.1% among films, against a bar of 3.5% and 19% for predicting no change", "least_change_taken_as_resolved": "7%"}, "dielectric constant κ": {"bar": "missed, with an error in a change of 37% (45% among films), against a bar of 15% and 90% for predicting no change", "least_change_taken_as_resolved": "57%"}, "Tauc gap": {"bar": "missed, with an error in a change of 23%, against a bar of 9% and 39% for predicting no change", "least_change_taken_as_resolved": "26%"}, "mean bond length": {"bar": "missed, with an error in a change of 2.7% among films, against a bar of 2% and 22% for predicting no change", "least_change_taken_as_resolved": "4%"}, "mean coordination number": {"bar": "missed, with an error in a change of 13% (15% among films), against a bar of 10% and 69% for predicting no change", "least_change_taken_as_resolved": "17%"}}}, "atoms_in_the_cell": {"Al": 2, "O": 67, "Si": 32}, "density_g_per_cm3": 2.222, "youngs_modulus_gpa": 66.37, "mean_coordination": 4.0, "mean_bond_length_angstrom": 1.626, "formation_energy_ev_per_atom": -2.974, "static_dielectric_constant": 3.82, "refractive_index": 1.462, "tauc_gap_ev": 7.55, "bulk_modulus_gpa": 37.071, "shear_modulus_gpa": 27.617, "electronic_dielectric_constant": 2.116, "hse06_gap_between_levels_at_gamma_ev": 7.043, "failures": [], "structure_from_the_learned_potential": {"cubic_cell_side_angstrom": 11.49, "positions_angstrom": {"Al": [[4.076, 1.032, 6.959], [1.211, 10.819, 2.427]], "O": [[1.135, 10.547, 7.204], [8.916, 1.764, 5.093], [5.282, 6.946, 6.736], [10.252, 5.103, 8.508], [7.569, 6.542, 5.138], [2.838, 6.068, 3.328], [0.625, 4.457, 10.854], [8.115, 8.601, 6.58], [10.96, 2.709, 3.923], [0.635, 6.521, 7.236], [4.386, 11.342, 5.762], [1.255, 2.041, 10.477], [1.358, 0.873, 3.244], [10.226, 0.427, 10.456], [0.77, 5.727, 4.682], [6.32, 7.188, 11.384], [1.808, 3.61, 3.452], [9.732, 6.69, 6.534], [1.22, 10.995, 9.725], [10.969, 9.465, 10.963], [10.444, 3.515, 6.42], [6.014, 4.605, 6.018], [10.538, 10.239, 5.589], [0.857, 3.56, 8.347], [10.036, 2.495, 8.83], [5.261, 4.887, 10.801], [7.046, 3.12, 3.817], [9.589, 8.192, 4.348], [4.666, 6.275, 1.564], [2.67, 10.086, 1.856], [3.031, 3.901, 9.786], [4.734, 4.213, 3.187], [4.854, 2.269, 10.707], [0.744, 0.096, 0.677], [3.614, 4.946, 6.984], [0.434, 2.541, 1.505], [2.919, 1.913, 0.998], [3.499, 10.128, 8.688], [4.328, 2.559, 6.28], [11.273, 6.901, 11.41], [7.565, 11.065, 6.842], [5.25, 6.538, 4.177], [5.222, 9.164, 1.267], [3.879, 8.21, 10.813], [0.778, 5.489, 1.884], [7.994, 0.999, 8.965], [5.491, 0.376, 8.265], [6.546, 0.688, 4.393], [3.411, 6.864, 8.696], [5.784, 9.718, 10.179], [6.926, 2.049, 6.607], [11.4, 1.158, 5.992], [10.227, 11.432, 7.943], [2.717, 0.968, 8.006], [6.694, 4.691, 1.506], [10.461, 7.679, 8.986], [2.33, 6.264, 11.23], [0.621, 8.262, 5.124], [11.463, 9.814, 3.102], [5.329, 3.633, 8.483], [2.75, 7.194, 6.061], [6.244, 9.657, 5.038], [4.726, 10.811, 3.206], [4.607, 0.047, 0.662], [5.805, 9.346, 7.649], [5.553, 2.259, 1.736], [1.418, 8.176, 9.754]], "Si": [[1.386, 1.689, 0.543], [0.811, 2.377, 3.096], [11.221, 11.191, 6.676], [11.377, 8.049, 10.277], [4.244, 10.367, 1.753], [5.115, 10.229, 8.784], [2.765, 7.345, 10.094], [4.377, 5.789, 3.071], [10.415, 2.284, 5.364], [1.476, 3.523, 9.831], [6.054, 6.159, 5.524], [0.881, 5.76, 0.29], [5.436, 11.011, 4.602], [10.623, 6.53, 7.843], [6.91, 9.625, 6.507], [1.495, 5.196, 3.328], [10.765, 3.661, 7.996], [6.074, 3.551, 2.569], [7.322, 1.963, 4.963], [8.762, 7.522, 5.579], [5.373, 8.543, 11.281], [9.626, 0.961, 9.043], [5.814, 5.751, 0.558], [4.625, 3.68, 9.937], [4.85, 3.901, 6.928], [2.138, 11.024, 8.404], [4.503, 1.642, 0.669], [3.747, 6.547, 7.151], [0.013, 10.969, 10.767], [1.186, 6.903, 5.748], [10.932, 9.138, 4.456], [7.031, 0.828, 7.683]]}}, "structure_relaxed_by_dft": {"cubic_cell_side_angstrom": 11.479, "positions_angstrom": {"Al": [[4.054, 1.029, 6.948], [1.215, 10.804, 2.42]], "O": [[1.13, 10.528, 7.201], [8.906, 1.745, 5.092], [5.29, 6.937, 6.736], [10.24, 5.104, 8.497], [7.571, 6.521, 5.13], [2.835, 6.067, 3.322], [0.63, 4.449, 10.836], [8.093, 8.588, 6.567], [10.956, 2.693, 3.92], [0.643, 6.518, 7.239], [4.368, 11.315, 5.77], [1.261, 2.033, 10.46], [1.373, 0.867, 3.232], [10.218, 0.439, 10.464], [0.776, 5.717, 4.689], [6.332, 7.184, 11.37], [1.817, 3.603, 3.456], [9.734, 6.707, 6.526], [1.214, 10.982, 9.723], [10.959, 9.458, 10.968], [10.427, 3.515, 6.405], [6.007, 4.596, 6.002], [10.515, 10.219, 5.595], [0.858, 3.56, 8.325], [10.032, 2.49, 8.814], [5.247, 4.888, 10.79], [7.044, 3.115, 3.811], [9.57, 8.187, 4.331], [4.667, 6.275, 1.558], [2.663, 10.053, 1.839], [3.034, 3.896, 9.768], [4.731, 4.213, 3.181], [4.861, 2.262, 10.686], [0.752, 0.101, 0.683], [3.608, 4.946, 6.967], [0.439, 2.545, 1.504], [2.926, 1.934, 0.995], [3.491, 10.118, 8.691], [4.32, 2.551, 6.265], [11.261, 6.886, 11.398], [7.542, 11.059, 6.835], [5.248, 6.539, 4.174], [5.234, 9.158, 1.273], [3.89, 8.202, 10.809], [0.78, 5.471, 1.884], [7.983, 0.991, 8.965], [5.476, 0.381, 8.258], [6.52, 0.691, 4.401], [3.415, 6.859, 8.692], [5.788, 9.715, 10.17], [6.922, 2.058, 6.609], [11.385, 1.15, 5.999], [10.212, 11.41, 7.95], [2.705, 0.972, 8.007], [6.693, 4.689, 1.504], [10.454, 7.686, 8.977], [2.333, 6.254, 11.227], [0.617, 8.256, 5.118], [11.448, 9.815, 3.1], [5.33, 3.633, 8.467], [2.756, 7.202, 6.055], [6.228, 9.645, 5.024], [4.697, 10.821, 3.198], [4.591, 0.041, 0.649], [5.79, 9.34, 7.642], [5.549, 2.255, 1.732], [1.422, 8.172, 9.758]], "Si": [[1.392, 1.694, 0.54], [0.82, 2.371, 3.093], [11.203, 11.172, 6.681], [11.366, 8.044, 10.274], [4.237, 10.352, 1.745], [5.107, 10.225, 8.78], [2.77, 7.338, 10.093], [4.375, 5.791, 3.066], [10.403, 2.274, 5.359], [1.479, 3.514, 9.81], [6.053, 6.151, 5.517], [0.881, 5.747, 0.292], [5.41, 10.999, 4.597], [10.617, 6.533, 7.839], [6.891, 9.617, 6.496], [1.495, 5.189, 3.33], [10.753, 3.662, 7.98], [6.073, 3.546, 2.563], [7.313, 1.961, 4.961], [8.752, 7.516, 5.566], [5.386, 8.538, 11.273], [9.615, 0.96, 9.046], [5.819, 5.749, 0.553], [4.627, 3.677, 9.922], [4.84, 3.894, 6.913], [2.131, 11.012, 8.402], [4.506, 1.639, 0.66], [3.749, 6.547, 7.146], [0.012, 10.963, 10.771], [1.191, 6.902, 5.748], [10.915, 9.131, 4.45], [7.017, 0.833, 7.681]]}}, "run_times": ["melt and quench on the learned potential PET-MAD-S 1.6 (with VASP's single points, to correct its pressure), 6 runs (101 atoms): 4,944 to 7,019 s each on 4 vCPUs (AMD EPYC).", "r²SCAN+rVV10 relaxation in VASP, 6 runs (101 atoms): 194 to 413 s each on 16 vCPUs (AMD EPYC, Intel Xeon).", "r²SCAN response to a field in VASP, 4 runs (101 atoms): 1,042 to 2,317 s each on 16 vCPUs (AMD EPYC).", "r²SCAN+rVV10 force constants in VASP, 4 runs (101 atoms): 458 to 808 s each on 16 vCPUs (AMD EPYC, Intel Xeon).", "r²SCAN+rVV10 elastic constants in VASP, 6 runs (101 atoms): 796 to 1,877 s each on 16 vCPUs (AMD EPYC).", "HSE06 levels in VASP, 4 runs (101 atoms): 151 to 207 s each on 16 vCPUs (AMD EPYC).", "r²SCAN optical spectrum in VASP, 4 runs (101 atoms): 514 to 1,076 s each on 16 vCPUs (AMD EPYC).", "r²SCAN response to a field in VASP (again, by damped steps, as the Born charges had missed their sum rule), 3 runs (101 atoms): 1,732 to 3,153 s each on 16 vCPUs (AMD EPYC, Intel Xeon)."]}